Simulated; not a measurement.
{"formula": "PbF4", "space_group": "I4/mmm", "property": "surface energy and band edges", "of": {"face": "(0 0 1)", "termination": "F, with PbF2 at 1.97 Å beneath it as cut"}, "method": {"name": "r²SCAN+rVV10 on a slab, with HSE06 for the band edges that are marked so", "program": "dft", "known_error": "In our tests on ten faces, ionisation energies were on average 0.4 eV off in HSE06 and 0.8 in r²SCAN, and up to 1.1 and 1.7 too low (MgO), and seven faces' affinities 0.3 and 0.4 eV off on average, and up to 0.9 and 1.2; the surface energy is untested."}, "notes": ["Layers, chains or molecules can stay where the learned potential left them, with forces under the limit, so the outer atoms' moves are unsure.", "The cut isn't flat, but goes round some atoms.", "The cut breaks no bond between nearest neighbours.", "The slab is bare and stoichiometric. A learned potential (PET-OMat) chose its cut and starting positions, from which r²SCAN+rVV10 relaxed it, with its middle held. A reconstruction may have been missed.", "The remaining notes are on the crystal's structure and ground state.", "A real form can lie above another if it is made at high pressure or temperature. DFT can also misrank two forms, as r²SCAN puts rutile above anatase, and hcp Co above bcc.", "The gap of a halide in r²SCAN+rVV10 is typically 25 to 35% too narrow, by our tests."], "structure": {"cell": {"a": 4.276, "c": 7.72}, "sites": [["Pb", "2a", 0, 0, 0], ["F", "4c", 0, 0.5, 0], ["F", "4e", 0, 0, 0.2555]], "relaxed_in": "r²SCAN+rVV10", "starting_structure": "a measured one from the Crystallography Open Database", "slab": {"atoms": 30, "thickness_A": 23.2, "surface_cell": {"a": 4.28, "b": 4.28, "gamma": 90.0}}}, "values": {"surface_energy_J_per_m2": 0.24, "cleavage_energy_meV_per_A2": 29.7, "ionisation_energy_eV": 11.28, "electron_affinity_eV": 8.6, "ionisation_energy_hse06_eV": 12.27, "electron_affinity_hse06_eV": 8.43, "gap_at_face_eV": 2.68, "tensile_surface_stress_averaged_over_directions_N_per_m": -0.4, "outer_atoms_move_out_from_slab_middle_A": {"F": -0.02}}, "ground_state": {"method": "r²SCAN+rVV10", "program": "dft", "energy_above_hull_meV_per_atom": 33, "magnetic_order": "none"}, "notes_on_the_results": {"notes": ["The values leave out spin–orbit coupling, which takes the crystal's gap from 2.68 to 2.70 eV, and can move both band edges.", "The remaining notes are on the crystal's structure and ground state.", "The crystal lies 33 meV per atom above another structure of this formula, one from OQMD in space group I4_1/amd."]}, "run_times": {"this_property": ["The learned potential PET-OMat, first guess at the structure, which DFT may not use (5 atoms): 6 s on 4 vCPUs (AMD EPYC).", "The learned potential PET-OMat, screening and relaxations of candidate slabs (at most 128 atoms, 12 faces): 6.1 min on 16 vCPUs (AMD EPYC).", "r²SCAN+rVV10 relaxation in a fixed cell, 2 runs (16 k-points, cell with vacuum): 7 s (20 atoms, 4 steps) and 10 s (30 atoms, 3 steps) on 16 vCPUs (AMD EPYC).", "r²SCAN+rVV10 single point, 4 runs: from 5 s (5 atoms, 175 k-points) to 14 s (30 atoms, 25 k-points, cell with vacuum) on 4 vCPUs (AMD EPYC), summing to 38 s.", "r²SCAN+rVV10 single point with band energies (30 atoms, 25 k-points, bands at 23 k-points, cell with vacuum): 13 s on 16 vCPUs (AMD EPYC).", "r²SCAN+rVV10 single point with band energies, 2 runs (5 atoms, bands at 1 k-point): 5 s (128 k-points) and 5 s (5×5×5 k-mesh) on 4 vCPUs (AMD EPYC).", "HSE06 single point (5 atoms, 128 k-points): 7 s on 16 vCPUs (AMD EPYC).", "HSE06 single point (20 atoms, 9 k-points, cell with vacuum): 11 s on 16 vCPUs (AMD EPYC).", "Together these used 1.9 vCPU-hours."]}}